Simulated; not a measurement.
{"film": "amorphous In–Ga oxide (In:Ga = 1:1)", "defect": "none", "method": "Plane-wave PAW DFT in VASP 6.6.1, with the potentials In_d, Ga_d_GW, Zn, O and H, at 450 eV, in a periodic amorphous cell of about 72 metal atoms, made self-consistent at the one k-point (¼, ¼, ¼). Each run begins with a rough one in PBEsol, which in a charged cell gives a BRMIX warning, as it starts from neutral atoms. Every run is a single point at a structure that r²SCAN relaxed in our DFT code, in a cell that a learned potential had quenched. r²SCAN and LAK are meta-GGAs, and HSE06 is a screened hybrid. A shift is a core electron's binding energy, as XPS sees it, less its element's mean in the perfect cell. An initial-state shift has no hole, and is that of the depth of r²SCAN's 1s level, for the metals too. A shift with the hole comes from the cost in total energy of taking an electron from one atom's O 1s, In 3d, Ga 2p or Zn 2p shell and out of the cell, while the valence electrons relax, without spin, and the atoms and the other core electrons are held. That cost less the 1s level's depth is set against its mean over eight O, or two atoms of that metal, drawn at random from the perfect cell, and the difference is added to the initial-state shift. So a cell's drawn atoms of one element have the same mean shift in every method, and the methods' agreement on the metals is partly by construction. The crystals were relaxed in r²SCAN in VASP, and then run likewise. In, Ga and Zn count as bonded to O within 2.65, 2.35 and 2.5 Å, and to H within 2.45, 2.2 and 2.25, and H to O within 1.3.", "film's_making": "The film is modelled by 8 cubic, periodic and stoichiometric cells of 180 atoms, with no surface and no hydrogen of their own. A learned potential cooled each from a melt, at 10 K/ps from 1,900 to 700 K, at no pressure. r²SCAN relaxed the cells to zero pressure, though a cube keeps a shear stress of about 1 GPa, and aged them: it put a vacancy (neutral, and +2) or a proton at each O, or a hydride beside each metal atom, relaxed, undid that and relaxed again, and kept any form that was over 0.04 eV lower with no O–O or metal–metal bond. A wider search can still find lower ones. A sputtered or ALD film isn't made so, and its structure may differ.", "known_errors": "An initial-state shift can have the wrong sign beside a defect: in our first 450 or so defects, r²SCAN's hole added 0.4 to 1.0 eV at a hydroxyl, and took 0.3 to 1.0 eV from a metal with trapped electrons, 0.2 ± 0.1 from a hydride's metal and 0.1 ± 0.2 from an O beside a vacancy. Beside a charged defect that was alone, with no free carriers, the shifts would be roughly 0.2 eV higher for each positive charge and lower for each negative one, which can be 100% of them, and that isn't added. The few drawn atoms leave the zero of the shifts with a hole unsure by about 0.04 eV, or 8% of a shift of 0.5 eV. In five defects' cells, a cutoff of 600 eV or four k-points moved r²SCAN's shifts by at most 0.01 eV, or 2% of their mean size. Between gases, such shifts were within about 5% of those of PySCF with all electrons, though each metal had only two or three gases. No larger cell was tried, and no second code has repeated a film.", "lab_check": "Against hydroxyls' measured O 1s shifts in eight crystalline hydroxides and oxyhydroxides, r²SCAN's were 14% (0.16 eV) off on average, mostly too small, which passes our bar of 25%. LAK's and HSE06's were 12% off. In amorphous InGaZnO₄, ZnGa₂O₄ and ZnAl₂O₄, seven separations of O 1s from a metal's line, less the same in that metal's own oxide, were 92% (0.23 eV) off in r²SCAN, which misses that bar, though the sources themselves scatter by 0.1 to 0.3 eV. The shifts of metal–metal bonds in GaSe and InSe had the right sign and were 33% too small, but are too few for a test. No shift at a vacancy or a hydride was checked.", "summary_of": "XPS shifts", "density_g/cm³": 6.02, "cells": 8, "the Ga 2p shift of an atom drawn at random, with the hole, in eV": {"values": 16, "mean": {"r²SCAN": -0.04, "LAK": -0.04, "HSE06": -0.04}, "standard_deviation": {"r²SCAN": 0.22, "LAK": 0.22, "HSE06": 0.22}, "least": {"r²SCAN": -0.4, "LAK": -0.38, "HSE06": -0.41}, "most": {"r²SCAN": 0.3, "LAK": 0.3, "HSE06": 0.3}, "mean_by_the_atom's_neighbours,_or_for_a_hydroxyl's_H_by_its_O's": {"4 O (9 values)": {"r²SCAN": 0.05, "LAK": 0.05, "HSE06": 0.05}, "5 O (6 values)": {"r²SCAN": -0.14, "LAK": -0.13, "HSE06": -0.14}}}, "the In 3d shift of an atom drawn at random, with the hole, in eV": {"values": 16, "mean": {"r²SCAN": -0.11, "LAK": -0.11, "HSE06": -0.11}, "standard_deviation": {"r²SCAN": 0.28, "LAK": 0.29, "HSE06": 0.28}, "least": {"r²SCAN": -0.74, "LAK": -0.77, "HSE06": -0.75}, "most": {"r²SCAN": 0.51, "LAK": 0.55, "HSE06": 0.51}, "mean_by_the_atom's_neighbours,_or_for_a_hydroxyl's_H_by_its_O's": {"5 O (5 values)": {"r²SCAN": 0.01, "LAK": 0.0, "HSE06": 0.02}, "6 O (10 values)": {"r²SCAN": -0.14, "LAK": -0.13, "HSE06": -0.15}}}, "the O 1s shift of an atom drawn at random, with the hole, in eV": {"values": 64, "mean": {"r²SCAN": 0.04, "LAK": 0.04, "HSE06": 0.04}, "standard_deviation": {"r²SCAN": 0.45, "LAK": 0.45, "HSE06": 0.46}, "least": {"r²SCAN": -1.23, "LAK": -1.26, "HSE06": -1.26}, "most": {"r²SCAN": 1.05, "LAK": 1.07, "HSE06": 1.09}, "mean_by_the_atom's_neighbours,_or_for_a_hydroxyl's_H_by_its_O's": {"In2Ga (15 values)": {"r²SCAN": -0.19, "LAK": -0.18, "HSE06": -0.19}, "In2Ga2 (12 values)": {"r²SCAN": 0.35, "LAK": 0.34, "HSE06": 0.36}, "In3 (7 values)": {"r²SCAN": -0.56, "LAK": -0.57, "HSE06": -0.57}, "In3Ga (6 values)": {"r²SCAN": 0.14, "LAK": 0.14, "HSE06": 0.15}, "In4 (3 values)": {"r²SCAN": -0.03, "LAK": -0.03, "HSE06": -0.02}, "InGa2 (17 values)": {"r²SCAN": 0.15, "LAK": 0.16, "HSE06": 0.15}}}, "the binding energy of O 1s less Ga 2p's, less the same in crystalline β-Ga₂O₃, in eV": {"values": 8, "mean": {"r²SCAN": -0.31, "LAK": -0.3, "HSE06": -0.3}, "standard_deviation": {"r²SCAN": 0.09, "LAK": 0.08, "HSE06": 0.09}, "least": {"r²SCAN": -0.45, "LAK": -0.4, "HSE06": -0.45}, "most": {"r²SCAN": -0.18, "LAK": -0.17, "HSE06": -0.16}}, "the binding energy of O 1s less In 3d's, less the same in crystalline In₂O₃, in eV": {"values": 8, "mean": {"r²SCAN": 0.09, "LAK": 0.1, "HSE06": 0.08}, "standard_deviation": {"r²SCAN": 0.06, "LAK": 0.06, "HSE06": 0.06}, "least": {"r²SCAN": 0.01, "LAK": 0.01, "HSE06": 0.0}, "most": {"r²SCAN": 0.18, "LAK": 0.17, "HSE06": 0.19}}}